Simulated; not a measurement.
{"series": "C2*, on the clean faces of conductors", "what_changes": "the face", "about": "These values are gathered from the members' own records, and the series may have further members that aren't given here. A pair of members is compared in the methods that have both. The methods disagree on it if two put it in opposite orders, each by more than any stated margin, and it's otherwise too close to tell if one is within that margin. Signs are counted likewise. A percentage is null where the mean size is within the margin. Agreement between methods doesn't show that they're right.", "quantities": [{"quantity": "the energy of 2 CH4(g) → C2* + 4 H2(g), in eV", "methods_and_checks": ["Plane-wave PAW DFT. rev-vdW-DF2 made the structures and vibrations, from starts that learned potentials proposed, and r²SCAN+rVV10, optB88-vdW and RPBE are single points on those structures. optB88-vdW is close kin to rev-vdW-DF2, so their agreement shows little, and RPBE has no dispersion, so it binds large fragments too weakly. A star marks what is adsorbed. Each fragment is alone in its cell on a clean face, where a film that grows is crowded and rough. Energies are electronic, with no zero-point energy unless they say so. Against 9 binding energies of H, O and small molecules on Ru, Rh and Ir, derived from measurements, the mean absolute error was 0.33 eV (29% of the mean size) in rev-vdW-DF2, 0.49 (43%) in r²SCAN+rVV10, 0.33 (29%) in optB88-vdW and 0.29 (25%) in RPBE. In rev-vdW-DF2, all of them were too strong. RPBE's error is mostly that of NH₃ and two alkanes, which it binds too weakly or not at all. In rev-vdW-DF2, 7 differences between them of over 0.2 eV (0.61 on average) were 25% off, and 100% had the right sign. So rev-vdW-DF2 missed our pass mark (0.2 eV and 25%, with differences under 50% off and 85% right in sign). Trends between faces are barely tested. No measured case had a halogen, a precursor or a large ligand, or was on Mo or a compound. No measured case had B, Si, P, a bare cluster or a C–C scission, and the error in an energy of formation grows with each atom."], "members": [{"member": "Al₃Sc(111)", "note": "It moves an atom of the slab by 0.87 Å, so it doesn't simply lie on the face as that was cut.", "rev-vdW-DF2": 3.18, "r²SCAN+rVV10": 3.46, "optB88-vdW": 3.03, "RPBE": 3.94}, {"member": "Al₃Ta(110)", "rev-vdW-DF2": 3.96, "r²SCAN+rVV10": 4.46, "optB88-vdW": 3.9, "RPBE": 4.51}, {"member": "Al₃Ti(110)", "rev-vdW-DF2": 3.57, "r²SCAN+rVV10": 4.02, "optB88-vdW": 3.49, "RPBE": 4.2}, {"member": "C49-TiSi₂(021)", "rev-vdW-DF2": 3.37, "r²SCAN+rVV10": 3.73, "optB88-vdW": 3.39, "RPBE": 3.94}, {"member": "C54-TiSi₂(111)", "rev-vdW-DF2": 3.54, "r²SCAN+rVV10": 4.09, "optB88-vdW": 3.59, "RPBE": 4.28}, {"member": "C54-TiSi₂(131)", "rev-vdW-DF2": 2.83, "r²SCAN+rVV10": 3.13, "optB88-vdW": 2.84, "RPBE": 3.46}, {"member": "Co(0001)", "rev-vdW-DF2": 3.39, "r²SCAN+rVV10": 3.74, "optB88-vdW": 3.44, "RPBE": 4.13}, {"member": "CoAl(110)", "note": "It had the program's warning on its electronic state: unconfirmed nonmagnetic state.", "rev-vdW-DF2": 3.45, "r²SCAN+rVV10": 3.76, "optB88-vdW": 3.41, "RPBE": 4.1}, {"member": "CoSi(100)", "rev-vdW-DF2": 3.94, "r²SCAN+rVV10": 4.13, "optB88-vdW": 4.0, "RPBE": 4.53}, {"member": "CoSi₂(110)", "rev-vdW-DF2": 3.81, "r²SCAN+rVV10": 3.99, "optB88-vdW": 3.76, "RPBE": 4.38}, {"member": "CoSi₂(111)", "rev-vdW-DF2": 4.11, "r²SCAN+rVV10": 4.39, "optB88-vdW": 4.05, "RPBE": 4.62}, {"member": "CsCl-type RuSi(110)", "rev-vdW-DF2": 4.33, "r²SCAN+rVV10": 4.77, "optB88-vdW": 4.23, "RPBE": 4.92}, {"member": "Cu(111)", "rev-vdW-DF2": 4.64, "r²SCAN+rVV10": 4.67, "optB88-vdW": 4.63, "RPBE": 5.26}, {"member": "D0₂₃-ZrAl₃(110)", "rev-vdW-DF2": 3.69, "r²SCAN+rVV10": 4.14, "optB88-vdW": 3.6, "RPBE": 4.25}, {"member": "HfN(100)", "rev-vdW-DF2": 3.91, "r²SCAN+rVV10": 3.92, "optB88-vdW": 3.64, "RPBE": 4.2}, {"member": "HfSi(210)", "rev-vdW-DF2": 3.3, "r²SCAN+rVV10": 3.65, "optB88-vdW": 3.3, "RPBE": 4.0}, {"member": "Ir(100)", "rev-vdW-DF2": 3.02, "r²SCAN+rVV10": 3.26, "optB88-vdW": 3.07, "RPBE": 3.65}, {"member": "Ir(111)", "rev-vdW-DF2": 3.7, "r²SCAN+rVV10": 3.87, "optB88-vdW": 3.84, "RPBE": 4.35}, {"member": "Ir(211)", "rev-vdW-DF2": 2.46, "r²SCAN+rVV10": 2.59, "optB88-vdW": 2.62, "RPBE": 3.16}, {"member": "IrAl(110)", "rev-vdW-DF2": 3.51, "r²SCAN+rVV10": 3.7, "optB88-vdW": 3.53, "RPBE": 4.15}, {"member": "IrSi(011)", "rev-vdW-DF2": 4.34, "r²SCAN+rVV10": 4.69, "optB88-vdW": 4.3, "RPBE": 4.87}, {"member": "MnP-type RhSi(011)", "rev-vdW-DF2": 4.51, "r²SCAN+rVV10": 4.77, "optB88-vdW": 4.47, "RPBE": 5.0}, {"member": "Mo(110)", "rev-vdW-DF2": 1.6, "r²SCAN+rVV10": 1.78, "optB88-vdW": 1.64, "RPBE": 2.2}, {"member": "Mo(111)", "rev-vdW-DF2": 1.52, "r²SCAN+rVV10": 1.73, "optB88-vdW": 1.65, "RPBE": 2.21}, {"member": "Mo(321)", "rev-vdW-DF2": 1.68, "r²SCAN+rVV10": 1.85, "optB88-vdW": 1.75, "RPBE": 2.33}, {"member": "Mo₃Si(110)", "rev-vdW-DF2": 3.41, "r²SCAN+rVV10": 3.8, "optB88-vdW": 3.44, "RPBE": 4.11}, {"member": "Mo₅Si₃(110)", "rev-vdW-DF2": 4.2, "r²SCAN+rVV10": 4.61, "optB88-vdW": 4.22, "RPBE": 4.8}, {"member": "NbSi₂(10-12)", "rev-vdW-DF2": 3.25, "r²SCAN+rVV10": 3.63, "optB88-vdW": 3.26, "RPBE": 3.87}, {"member": "Ni(111)", "rev-vdW-DF2": 3.58, "r²SCAN+rVV10": 3.83, "optB88-vdW": 3.64, "RPBE": 4.27}, {"member": "NiAl(100)", "rev-vdW-DF2": 3.14, "r²SCAN+rVV10": 3.53, "optB88-vdW": 3.01, "RPBE": 3.76}, {"member": "NiAl(110)", "rev-vdW-DF2": 3.75, "r²SCAN+rVV10": 3.95, "optB88-vdW": 3.68, "RPBE": 4.42}, {"member": "NiSi(010)", "note": "It moves an atom of the slab by 1.47 Å, so it doesn't simply lie on the face as that was cut.", "rev-vdW-DF2": 3.64, "r²SCAN+rVV10": 3.81, "optB88-vdW": 3.59, "RPBE": 4.22}, {"member": "NiSi(111)", "rev-vdW-DF2": 3.58, "r²SCAN+rVV10": 3.79, "optB88-vdW": 3.57, "RPBE": 4.22}, {"member": "NiSi₂(111)", "rev-vdW-DF2": 4.53, "r²SCAN+rVV10": 4.89, "optB88-vdW": 4.44, "RPBE": 5.03}, {"member": "Ni₂Al₃(10-11)", "rev-vdW-DF2": 3.47, "r²SCAN+rVV10": 3.83, "optB88-vdW": 3.29, "RPBE": 4.04}, {"member": "PtSi(011)", "rev-vdW-DF2": 5.06, "r²SCAN+rVV10": 5.33, "optB88-vdW": 4.98, "RPBE": 5.45}, {"member": "Rh(100)", "rev-vdW-DF2": 3.14, "r²SCAN+rVV10": 3.27, "optB88-vdW": 3.18, "RPBE": 3.78}, {"member": "Rh(111)", "rev-vdW-DF2": 3.52, "r²SCAN+rVV10": 3.7, "optB88-vdW": 3.63, "RPBE": 4.17}, {"member": "Rh(211)", "rev-vdW-DF2": 2.44, "r²SCAN+rVV10": 2.59, "optB88-vdW": 2.57, "RPBE": 3.19}, {"member": "RhAl(110)", "rev-vdW-DF2": 3.74, "r²SCAN+rVV10": 3.96, "optB88-vdW": 3.74, "RPBE": 4.37}, {"member": "Ru(0001)", "rev-vdW-DF2": 2.94, "r²SCAN+rVV10": 3.14, "optB88-vdW": 3.04, "RPBE": 3.6}, {"member": "Ru(10-11)", "rev-vdW-DF2": 2.58, "r²SCAN+rVV10": 2.75, "optB88-vdW": 2.73, "RPBE": 3.27}, {"member": "Ru(10-15)", "rev-vdW-DF2": 1.92, "r²SCAN+rVV10": 2.09, "optB88-vdW": 2.05, "RPBE": 2.64}, {"member": "RuAl(100)", "rev-vdW-DF2": 3.93, "r²SCAN+rVV10": 4.26, "optB88-vdW": 3.83, "RPBE": 4.44}, {"member": "RuAl(110)", "rev-vdW-DF2": 3.23, "r²SCAN+rVV10": 3.44, "optB88-vdW": 3.24, "RPBE": 3.91}, {"member": "ScSi(010)", "rev-vdW-DF2": 3.18, "r²SCAN+rVV10": 3.5, "optB88-vdW": 3.09, "RPBE": 3.73}, {"member": "TaSi₂(10-12)", "rev-vdW-DF2": 3.28, "r²SCAN+rVV10": 3.75, "optB88-vdW": 3.26, "RPBE": 3.9}, {"member": "TiN(100)", "rev-vdW-DF2": 5.39, "r²SCAN+rVV10": 5.55, "optB88-vdW": 5.16, "RPBE": 5.75}, {"member": "TiSi(210)", "rev-vdW-DF2": 3.48, "r²SCAN+rVV10": 3.87, "optB88-vdW": 3.48, "RPBE": 4.18}, {"member": "Ti₅Si₃(0001)", "note": "It has no spin in r²SCAN+rVV10, which would make the slab a stronger magnet. Its energy includes rev-vdW-DF2's change with spin less the clean slab's, of -0.02 eV. It had the program's warning on its electronic state: unconfirmed state. It has an atom of C sunk below the slab's outer ones, and lies 0.93 eV in rev-vdW-DF2 under its lowest pose without that. Sites under a face weren't sought, so another face's or fragment's may have been missed.", "rev-vdW-DF2": 0.78, "r²SCAN+rVV10": 1.07, "optB88-vdW": 0.86, "RPBE": 1.88}, {"member": "W(110)", "rev-vdW-DF2": 1.28, "r²SCAN+rVV10": 1.3, "optB88-vdW": 1.36, "RPBE": 1.85}, {"member": "ZrSi₂(021)", "rev-vdW-DF2": 3.23, "r²SCAN+rVV10": 3.5, "optB88-vdW": 3.15, "RPBE": 3.9}, {"member": "hexagonal MoSi₂(10-11)", "rev-vdW-DF2": 3.75, "r²SCAN+rVV10": 4.11, "optB88-vdW": 3.72, "RPBE": 4.5}, {"member": "tetragonal MoSi₂(110)", "rev-vdW-DF2": 3.11, "r²SCAN+rVV10": 3.39, "optB88-vdW": 3.16, "RPBE": 3.69}, {"member": "tetragonal MoSi₂(112)", "rev-vdW-DF2": 4.04, "r²SCAN+rVV10": 4.45, "optB88-vdW": 4.0, "RPBE": 4.6}, {"member": "tetragonal WSi₂(112)", "rev-vdW-DF2": 4.04, "r²SCAN+rVV10": 4.4, "optB88-vdW": 4.01, "RPBE": 4.61}, {"member": "β-Mo₂N(001)", "rev-vdW-DF2": 2.65, "r²SCAN+rVV10": 2.9, "optB88-vdW": 2.67, "RPBE": 3.37}, {"member": "γ-TiAl(110)", "rev-vdW-DF2": 2.85, "r²SCAN+rVV10": 3.24, "optB88-vdW": 2.73, "RPBE": 3.59}, {"member": "δ-Ni₂Si(100)", "rev-vdW-DF2": 3.85, "r²SCAN+rVV10": 4.12, "optB88-vdW": 3.93, "RPBE": 4.37}, {"member": "ε-TaN(10-11)", "rev-vdW-DF2": 2.41, "r²SCAN+rVV10": 2.63, "optB88-vdW": 2.34, "RPBE": 3.04}, {"member": "η₂-CuAl(001)", "rev-vdW-DF2": 4.08, "r²SCAN+rVV10": 4.35, "optB88-vdW": 3.93, "RPBE": 4.58}, {"member": "θ-CuAl₂(001)", "rev-vdW-DF2": 3.64, "r²SCAN+rVV10": 4.06, "optB88-vdW": 3.5, "RPBE": 4.19}, {"member": "θ-CuAl₂(101)", "note": "It moves an atom of the slab by 0.76 Å, so it doesn't simply lie on the face as that was cut.", "rev-vdW-DF2": 4.19, "r²SCAN+rVV10": 4.49, "optB88-vdW": 4.07, "RPBE": 4.92}], "agreement": {"margin": 0.05, "all methods but RPBE": {"on_each_member's_sign": {"agree": 63, "disagree": 0}, "on_each_pair's_order": {"agree": 1727, "disagree": 78, "too_close_to_tell": 148}}, "all methods": {"on_each_member's_sign": {"agree": 63, "disagree": 0}, "on_each_pair's_order": {"agree": 1708, "disagree": 89, "too_close_to_tell": 156}}, "r²SCAN+rVV10 against rev-vdW-DF2": {"on_each_member's_sign": {"agree": 63, "disagree": 0}, "on_each_pair's_order": {"agree": 1781, "disagree": 38, "too_close_to_tell": 134}, "mean_difference": 0.278, "mean_absolute_difference_as_percent_of_the_mean_size": 8.2, "mean_absolute_difference_in_changes_between_members_as_percent_of_their_mean_size": 14.0}, "optB88-vdW against rev-vdW-DF2": {"on_each_member's_sign": {"agree": 63, "disagree": 0}, "on_each_pair's_order": {"agree": 1806, "disagree": 20, "too_close_to_tell": 127}, "mean_difference": -0.0146, "mean_absolute_difference_as_percent_of_the_mean_size": 2.2, "mean_absolute_difference_in_changes_between_members_as_percent_of_their_mean_size": 11.3}, "RPBE against rev-vdW-DF2": {"on_each_member's_sign": {"agree": 63, "disagree": 0}, "on_each_pair's_order": {"agree": 1807, "disagree": 18, "too_close_to_tell": 128}, "mean_difference": 0.622, "mean_absolute_difference_as_percent_of_the_mean_size": 18.4, "mean_absolute_difference_in_changes_between_members_as_percent_of_their_mean_size": 12.2}}}]}